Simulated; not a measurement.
{"formula": "Hf2Ge0.5Si0.5", "space_group": "I4/mcm", "property": "random alloy", "of": {"alloy": "Hf2Ge1-xSix", "x": 0.5}, "method": {"name": "r²SCAN on a special quasirandom cell of 60 atoms, at 0 K and without the entropy of mixing", "program": "The DFT code, and icet 4.0 for the arrangement", "known_error": "We have no test on such alloys, and in our tests on eight alloys of two metals, the mixing energy missed the measured or fitted one by 17 meV per atom on average, and by 48 in Cu–Au."}, "notes": ["Neither end member was found to have moments, and the cell was calculated without spin.", "The distances are means over each shared site's 10 nearest atoms.", "The formation energy is relative to hcp Hf, diamond Ge and diamond Si."], "structure": {"cell": {"a": 6.582, "c": 5.224}, "sites": [["Hf", "8h", 0.1559, 0.6559, 0], [{"Ge": 0.5, "Si": 0.5}, "4a", 0, 0, 0.25]], "relaxed_in": "r²SCAN", "starting_structure": "one between the relaxed Hf2Ge and Hf2Si, both begun in the structure of Hf2Ge, which is a calculated one from the Materials Project"}, "values": {"mixing_energy_meV_per_atom": 0.8, "interaction_parameter_eV_per_shared_site": 0.01, "formation_energy_eV_per_atom": -0.753, "density_g_per_cm3": 11.95, "volume_Å3_per_atom": 18.86, "volume_above_vegards_law_percent": 0.0, "mean_nearest_neighbour_distances_Å": {"Hf–Ge": 2.82, "Hf–Si": 2.8, "Ge–Ge": 2.65, "Ge–Si": 2.61, "Si–Si": 2.57}}, "ground_state": {"method": "r²SCAN", "program": "dft", "energy_above_hull_meV_per_atom": 1}, "notes_on_the_results": {"notes": ["The mixing energy takes the end members on the cell's own k-points, and would be 0.0 meV per atom with them on their usual meshes. In our tests on small cells of metals, the k-points left errors of up to 4 meV per atom in the mixing energy.", "The structure is the supercell's average, in Hf2Ge's symmetry, and the atoms lie up to 0.05 Å from its sites. A learned potential took the relaxation's first steps, and DFT finished it.", "Another structure of this formula, one from Alexandria in space group P4/mcc, lies 1 meV per atom below the crystal, which counts as a tie, and has nearly the same volume."]}, "run_times": {"this_property": ["r²SCAN single point, 5 runs (6 atoms): from 4 s (96 k-points, spin-polarised) to 35 s (768 k-points) on 4 vCPUs, summing to 60 s.", "r²SCAN relaxation (6 atoms, 7×7×7 k-mesh, 5 steps): 7 s on 4 vCPUs (Intel Xeon 6975P-C).", "r²SCAN relaxation (6 atoms, 768 k-points, 4 steps): 7 s on 16 vCPUs (AMD EPYC).", "r²SCAN single point with band energies (6 atoms, 360 k-points, bands at 216 k-points): 22 s on 4 vCPUs (Intel Xeon Platinum 8259CL).", "r²SCAN single point with density of states (6 atoms, 6×6×6 k-mesh, 12×12×12 k-mesh for the density of states): 20 s on 4 vCPUs (Intel Xeon Platinum 8488C).", "r²SCAN+SOC single point with density of states (6 atoms, 6×6×6 k-mesh, 12×12×12 k-mesh for the density of states): 34 s on 4 vCPUs (AMD EPYC).", "The learned potential PET-MAD, first guess at the structure, which DFT may not use (6 atoms): 13 s on 4 vCPUs (AMD EPYC).", "r²SCAN single point, 7 runs (6 atoms): from 8 s (7×7×7 k-mesh, light settings) to 77 s (1,000 k-points) on 4 vCPUs, summing to 3.0 min.", "r²SCAN single point (60 atoms, 100 k-points): 18 min on 16 vCPUs (Intel Xeon).", "r²SCAN relaxation (6 atoms, 7×7×7 k-mesh, 5 steps): 16 s on 4 vCPUs (Intel Xeon).", "r²SCAN relaxation (60 atoms, 48 k-points, 4 steps): 9.1 min on 16 vCPUs (Intel Xeon).", "r²SCAN single point with band energies (6 atoms, 8×8×8 k-mesh, bands at 216 k-points): 27 s on 4 vCPUs (Intel Xeon).", "The learned potential PET-MAD, relaxations of the shaken end members, with the choice of their supercell, 2 runs: 23 s (60 atoms) and 27 s (96 atoms) on 4 vCPUs (AMD EPYC).", "HSE06 single point with band energies, 2 runs (6 atoms, bands at 7 k-points): 24 s (5×5×5 k-mesh) and 34 s (6×6×6 k-mesh) on 16 vCPUs (Intel Xeon).", "icet and the learned potential PET-MAD, search for a special quasirandom structure, and its relaxation to start DFT from (60 atoms): 23 s on 4 vCPUs (AMD EPYC).", "Together these used 8.0 vCPU-hours.", "Of these, the runs added for a random alloy's supercell (methods run: r²SCAN, a learned potential, HSE06) used 7.9 vCPU-hours.", "A calculation may also rest on runs that weren't added for it.", "Its runs, timed or not, include those on its pure end members."]}}